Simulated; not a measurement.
{"formula": "Ca2NiSi3", "space_group": "Fmmm", "property": "electron–phonon coupling and superconductivity", "method": {"name": "Harmonic phonons and their coupling to the electrons by linear response in r²SCAN, without spin–orbit coupling, and then the isotropic Eliashberg equations, with an assumed μ* of 0.13, the conventional value (arXiv:cond-mat/9604124), which we take at the phonons' root mean square energy", "program": "dft", "known_error": "In our tests on 39 superconductors it gave 0.3 to 5.5 times the measured transition temperature, and typically 1.3 times, on 20 its λ was typically 1.5 times the value inferred from experiment, and a few metals that hardly superconduct, or don't, got transitions of up to 12 K."}, "notes": ["The mesh of phonons stands for a supercell 14 Å wide. The electrons' smearing of 0.4 eV, with which the phonons were calculated, can hide a weak charge-density wave. For the sums over the Fermi surface, the phonons and their coupling were interpolated onto a much denser mesh.", "A transition temperature of zero means that none was found down to 0.1 K."], "caution": "Some of these results are doubtful; see the notes after them.", "structure": {"cell": {"a": 7.957, "b": 8.69, "c": 13.783}, "sites": [["Ca", "8f", 0.25, 0.25, 0.25], ["Ca", "8h", 0, 0.2498, 0], ["Ni", "8i", 0, 0, 0.1669], ["Si", "8i", 0, 0, 0.3282], ["Si", "16n", 0.2418, 0, 0.0861]], "relaxed_in": "r²SCAN", "starting_structure": "a calculated one from the Alexandria database"}, "values": {"electron_phonon_coupling_lambda": 0.28, "lambda_by_the_element_that_moves": {"Ca": 0.09, "Ni": 0.04, "Si": 0.16}, "three_lowest_branches_share_of_lambda_percent": 10, "most_strongly_coupled_share_of_the_zone_that_gives_half_of_lambda_percent": 44, "superconducting_temperature_K": 0.0, "superconducting_temperature_at_other_mu_star_K": {"0.10": 0, "0.16": 0}, "superconducting_temperature_anisotropic_K": 0.0, "sommerfeld_coefficient_with_phonon_enhancement_mJ_per_K2_per_mol_of_formula_units": 6.8, "states_of_both_spins_at_fermi_level_per_eV_per_atom": 0.38, "plasma_energy_eV": 3.4, "root_mean_square_fermi_speed_1e6_m_per_s": 0.48, "coupling_weighted_logarithmic_mean_phonon_energy_meV": 25, "coupling_weighted_root_mean_square_phonon_energy_meV": 30, "lambda_times_mean_square_phonon_energy_meV2": 260, "phonon_energy_below_which_half_of_lambda_lies_meV": 26, "highest_phonon_energy_meV": 53}, "ground_state": {"method": "r²SCAN", "program": "dft", "energy_above_hull_meV_per_atom": 8, "magnetic_order": "none"}, "notes_on_the_results": {"notes": ["With an eighth of the points on the mesh for the Fermi surface, λ comes out 3% lower. The full mesh's density of states is within 3% of the converged one. The phonons' own mesh wasn't refined. The phonons were calculated directly at none of the wavevectors that would double the primitive cell, so an instability there could be missed."]}, "run_times": {"this_property": ["r²SCAN single point (12 atoms, 36 k-points): 11 s on 4 vCPUs (Intel Xeon).", "r²SCAN single point (12 atoms, 400 k-points): 10 s on 16 vCPUs (Intel Xeon).", "r²SCAN relaxation (12 atoms, 189 k-points, 3 steps): 8 s on 16 vCPUs (Intel Xeon).", "r²SCAN DFPT electron–phonon coupling with its ground state, Boltzmann resistivity and Eliashberg equations (12 atoms, 72 k-points, 9-point q-mesh, 1,944-point fine k- and q-mesh): 54 min on 60 vCPUs (Intel Xeon).", "Together these used 54 vCPU-hours."]}}